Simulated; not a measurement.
{"material": "amorphous Sn₇₁Si₂₉ oxide", "family": "amorphous oxide semiconductors", "design": {"base": "Sn", "second": "Si", "second_percent": 29, "third": null, "third_percent": 0, "fourth": null, "fourth_percent": 0}, "nominal_atomic_percent": {"O": 66.67, "Si": 9.67, "Sn": 23.67}, "method": "One cell of this glass, which learned potentials quenched from the melt and DFT then relaxed. One cell's values scatter about the glass's. Springs kept the hot anions from pairing. So fast a quench leaves more disorder than a real glass has, and the composition may really crystallise or unmix. VASP then calculated the cells in r²SCAN+rVV10 at one k-point, without spin. A cell counts as relaxed if no force is over 0.15 eV/Å. A learned potential proposes how the ions follow a strain or a field, and directions in which it slides are pinned. That can leave one cell's modulus a fifth too high. The moduli are Voigt's averages, an upper bound. Neighbours are counted within 1.32 times the cation's usual distance to its three nearest anions, and their means are over the cations. The mean bond length averages each kind of bond's median. The formation energy is from the elements' crystals and molecules, whose runs had their own cutoff and k-meshes, with no correction. The electrons' responses are plain r²SCAN's. ε∞ is from our DFT code, by perturbation theory on a 3×3×3 mesh, with the cells as VASP had relaxed them. The ions' part of κ is VASP's, with Born charges from a finite field at one k-point. The spectrum is VASP's, of independent electrons on a 3×3×3 mesh, with the empty bands raised by HSE06's shift. Tauc's line is fitted where α is 30,000 to 200,000 per cm, and no gap is given where it ends well below the cells' lowest transitions. The index is at 633 nm, from our DFT code's ε∞, with that spectrum's dispersion.", "check_against_measurements": {"summary": "Against measurements on dense films and bulk glasses of oxides and oxynitrides, this method's mean error, and its root-mean-square error in a change, were: density 1% low and 5% (45 cases); Young's modulus 18% low and 21% (29 cases); index 1% high and 3% (34 cases); dielectric constant κ 3% low and 37% (76 cases); Tauc gap 13% low and 23% (31 cases, and 1 with no value). Over amorphous materials of all sorts, they were 1% high and 2% for 50 bond lengths, and 1% high and 13% for 53 coordination numbers. No formation energy or thermal conductivity was compared. Those cases had ε∞ from VASP's finite field at one k-point, so the index and κ with our DFT code's ε∞ haven't been compared with measurements.", "properties": {"density": {"bar": "met", "least_change_taken_as_resolved": "12%"}, "Young's modulus": {"bar": "missed, with an error in a change of 21% (23% among films), against a bar of 11% and 64% for predicting no change", "least_change_taken_as_resolved": "26%"}, "refractive index": {"bar": "missed, with an error in a change of 4.1% among films, against a bar of 3.5% and 19% for predicting no change", "least_change_taken_as_resolved": "7%"}, "dielectric constant κ": {"bar": "missed, with an error in a change of 37% (45% among films), against a bar of 15% and 90% for predicting no change", "least_change_taken_as_resolved": "57%"}, "mean bond length": {"bar": "missed, with an error in a change of 2.7% among films, against a bar of 2% and 22% for predicting no change", "least_change_taken_as_resolved": "4%"}, "mean coordination number": {"bar": "missed, with an error in a change of 13% (15% among films), against a bar of 10% and 69% for predicting no change", "least_change_taken_as_resolved": "17%"}}}, "atoms_in_the_cell": {"O": 66, "Si": 9, "Sn": 24}, "density_g_per_cm3": 5.469, "youngs_modulus_gpa": 105.428, "mean_coordination": 5.273, "mean_bond_length_angstrom": 1.97, "formation_energy_ev_per_atom": -2.035, "static_dielectric_constant": 11.615, "refractive_index": 1.947, "bulk_modulus_gpa": 83.676, "shear_modulus_gpa": 40.863, "electronic_dielectric_constant": 3.66, "hse06_gap_between_levels_at_gamma_ev": 2.967, "failures": [], "structure_from_the_learned_potential": {"cubic_cell_side_angstrom": 10.845, "positions_angstrom": {"O": [[9.708, 7.274, 9.227], [8.232, 7.355, 0.394], [2.976, 1.138, 0.697], [3.125, 6.452, 1.362], [10.318, 5.743, 1.714], [2.706, 8.259, 7.772], [2.678, 1.131, 3.371], [7.879, 4.669, 0.974], [0.055, 1.931, 3.56], [0.075, 9.341, 7.465], [5.504, 5.577, 0.114], [3.619, 3.695, 4.312], [10.428, 4.39, 9.838], [5.551, 8.244, 2.044], [1.737, 6.354, 9.35], [8.2, 2.507, 9.695], [3.267, 6.682, 3.845], [7.684, 5.276, 9.231], [0.97, 8.687, 10.563], [5.849, 10.418, 0.117], [7.268, 1.951, 7.02], [0.693, 4.371, 4.592], [4.888, 8.156, 5.793], [8.047, 9.933, 7.937], [0.856, 3.534, 7.353], [5.165, 3.496, 9.146], [9.214, 10.057, 10.512], [10.673, 6.771, 6.711], [2.155, 10.731, 8.512], [5.766, 2.136, 0.183], [8.108, 6.682, 2.854], [10.369, 6.955, 4.122], [9.101, 4.116, 3.884], [3.638, 10.286, 6.374], [7.978, 5.873, 5.361], [5.059, 0.804, 4.971], [5.621, 0.722, 2.442], [1.731, 3.705, 2.166], [3.614, 3.412, 7.212], [4.347, 5.893, 8.368], [3.948, 9.636, 3.964], [5.926, 4.627, 6.783], [10.171, 1.623, 6.276], [0.25, 0.005, 1.208], [6.503, 9.979, 5.822], [1.766, 8.638, 5.162], [4.671, 9.939, 8.691], [6.398, 2.953, 4.098], [1.99, 1.525, 5.946], [8.734, 8.933, 5.442], [2.104, 2.461, 9.345], [8.595, 0.83, 4.301], [3.931, 8.363, 10.636], [10.347, 1.438, 8.914], [5.662, 5.519, 2.899], [2.94, 4.484, 10.485], [0.158, 10.497, 4.697], [6.351, 8.19, 9.791], [4.298, 3.357, 1.793], [10.273, 8.392, 1.954], [10.561, 2.52, 1.035], [9.071, 4.33, 7.053], [1.946, 9.184, 2.175], [7.896, 1.098, 1.238], [7.348, 7.642, 7.374], [2.375, 5.622, 6.396]], "Si": [[10.125, 1.071, 4.724], [6.338, 0.82, 1.02], [7.673, 9.062, 6.635], [9.71, 7.031, 2.62], [0.629, 9.229, 1.175], [3.277, 9.789, 7.913], [4.907, 9.772, 5.346], [5.191, 9.249, 10.075], [4.705, 4.403, 7.824]], "Sn": [[0.728, 7.973, 8.714], [3.14, 7.267, 5.843], [1.412, 1.55, 1.818], [10.034, 5.327, 5.499], [1.394, 4.373, 9.136], [8.982, 2.45, 7.803], [2.24, 3.708, 5.796], [6.961, 1.316, 5.232], [6.757, 3.836, 10.378], [1.188, 1.448, 7.819], [7.224, 4.808, 3.828], [4.545, 2.07, 3.376], [9.262, 5.739, 10.592], [8.253, 8.704, 9.54], [3.723, 6.37, 10.218], [3.454, 4.955, 2.68], [3.629, 8.177, 2.423], [7.482, 5.691, 7.3], [10.631, 8.519, 5.656], [10.652, 3.868, 2.657], [3.777, 2.659, 10.619], [6.595, 6.699, 1.4], [9.437, 1.127, 10.84], [2.215, 10.623, 4.765]]}}, "structure_relaxed_by_dft": {"cubic_cell_side_angstrom": 10.808, "positions_angstrom": {"O": [[9.682, 7.252, 9.192], [8.218, 7.331, 0.408], [2.973, 1.122, 0.682], [3.105, 6.441, 1.35], [10.283, 5.736, 1.707], [2.71, 8.223, 7.761], [2.67, 1.129, 3.35], [7.868, 4.632, 0.982], [0.056, 1.926, 3.54], [0.096, 9.353, 7.424], [5.482, 5.558, 0.11], [3.606, 3.683, 4.3], [10.391, 4.365, 9.792], [5.518, 8.231, 2.029], [1.724, 6.334, 9.305], [8.164, 2.488, 9.656], [3.253, 6.658, 3.84], [7.658, 5.254, 9.202], [0.972, 8.654, 10.539], [5.849, 10.376, 0.121], [7.229, 1.944, 6.996], [0.691, 4.363, 4.569], [4.883, 8.123, 5.787], [8.023, 9.923, 7.92], [0.828, 3.504, 7.32], [5.155, 3.474, 9.104], [9.187, 10.013, 10.489], [10.639, 6.76, 6.711], [2.169, 10.684, 8.523], [5.752, 2.118, 0.187], [8.068, 6.668, 2.852], [10.338, 6.933, 4.112], [9.061, 4.098, 3.872], [3.618, 10.248, 6.353], [7.952, 5.879, 5.345], [5.025, 0.813, 4.97], [5.608, 0.708, 2.451], [1.729, 3.708, 2.154], [3.588, 3.381, 7.188], [4.344, 5.877, 8.32], [3.942, 9.602, 3.944], [5.9, 4.609, 6.728], [10.113, 1.591, 6.242], [0.244, 0.029, 1.196], [6.484, 9.95, 5.798], [1.773, 8.593, 5.155], [4.699, 9.902, 8.645], [6.38, 2.957, 4.083], [1.972, 1.493, 5.925], [8.707, 8.896, 5.426], [2.086, 2.44, 9.32], [8.547, 0.814, 4.255], [3.897, 8.351, 10.587], [10.307, 1.399, 8.886], [5.633, 5.507, 2.884], [2.933, 4.47, 10.437], [0.153, 10.443, 4.645], [6.326, 8.132, 9.783], [4.282, 3.347, 1.775], [10.223, 8.393, 1.965], [10.523, 2.535, 1.02], [9.03, 4.305, 7.024], [1.926, 9.188, 2.193], [7.889, 1.098, 1.253], [7.325, 7.624, 7.377], [2.347, 5.581, 6.389]], "Si": [[10.078, 1.051, 4.686], [6.332, 0.809, 1.032], [7.647, 9.041, 6.62], [9.668, 7.024, 2.614], [0.611, 9.216, 1.178], [3.288, 9.752, 7.896], [4.892, 9.746, 5.33], [5.178, 9.216, 10.045], [4.687, 4.375, 7.781]], "Sn": [[0.726, 7.97, 8.681], [3.143, 7.219, 5.848], [1.416, 1.563, 1.804], [10.008, 5.313, 5.495], [1.391, 4.356, 9.086], [8.952, 2.425, 7.772], [2.218, 3.666, 5.766], [6.932, 1.314, 5.207], [6.737, 3.815, 10.352], [1.182, 1.41, 7.802], [7.2, 4.809, 3.815], [4.531, 2.068, 3.364], [9.237, 5.716, 10.555], [8.222, 8.67, 9.506], [3.701, 6.357, 10.168], [3.442, 4.944, 2.667], [3.6, 8.157, 2.417], [7.447, 5.672, 7.275], [10.602, 8.494, 5.625], [10.609, 3.859, 2.644], [3.77, 2.648, 10.571], [6.565, 6.693, 1.387], [9.415, 1.124, 10.806], [2.207, 10.576, 4.731]]}}, "run_times": ["melt and quench on the learned potential PET-MAD-S 1.6 (102 atoms): 3,179 s on 16 vCPUs (AMD EPYC).", "r²SCAN response to a field in our DFT code, 4 runs (99 to 102 atoms): 28 to 30 s each on one H100."]}